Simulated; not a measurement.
{"material": "amorphous Sn₀.₉Zr₀.₁O₂ on AlGaAs₂", "family": "amorphous insulators on silicon, germanium and other cubic channels", "design": {"channel": "AlGaAs2", "host": "Sn", "guest": "Zr", "share": 0.1, "nitrogen": 0}, "what": "one cell of amorphous Sn₀.₉Zr₀.₁O₂", "formula": "Sn33Zr4O74", "method": "Quenched from the melt with the learned potential PET-MAD, which also gave the vibrations, and relaxed with its cell in r²SCAN (our DFT code). The gap with vibrations is from one snapshot, so its difference from the gap at rest is noisy. A gap is at Γ. It passes over one filled level for every 20 anions, and up to as many empty ones that are spread over fewer than ten atoms. The optical permittivity is from r²SCAN in VASP.", "check_against_measurements": {"summary": "This method failed its check, against internal photoemission from one group on 12 channels and photoemission from seven groups on silicon. Between channels, a change in the insulator's conduction edge over the channel's valence edge was 0.68 eV off (root mean square), where 0.5 was allowed and predicting no change gives 0.70. A change of insulator was 0.69 eV off for electrons, against 0.64, and 0.87 for holes, against 0.92. Without silica, both were about twice as far off as predicting no change. Against internal photoemission, the conduction edges of insulators other than silica lay 0.5 eV too low on silicon, on average, and 0.5 eV too high on germanium. Barriers for holes were 0.7 eV too high on average, and Al₂O₃'s and HfO₂'s on silicon 0.9 to 2.3 eV too high. Nine of the alloy channels weren't compared, SiGe among them. The channel's gap, which the barrier for electrons subtracts, is unchecked, as are the density, the permittivity and the bonds.", "properties": {}}, "caveats": ["By our own rule, a cell is partly crystallised if its cations' strongest Bragg peak is over half a perfect crystal's. Glassy ones have 0.15 to 0.4 of it, and some lie between.", "The hybrid's gaps of these glasses can miss those of real films by about 2 eV either way. Silica's is 9.9 eV against a measured 8.9 (Afanas'ev and Stesmans, 2000)."], "quench_ps": 13.8, "partly_crystallised": false, "density_g_cm3": 5.768, "optical_permittivity_zz": 3.797, "gap_ev": {"r2scan": 1.841, "hse06": 2.844, "dielectric_dependent_pbe0": 3.703, "dielectric_dependent_pbe0_with_vibrations": 3.515}, "cations": {"Sn": {"anions_around": 5.485, "median_bond_angstrom": 2.059}, "Zr": {"anions_around": 6.75, "median_bond_angstrom": 2.136}}, "largest_force_left_ev_angstrom": 0.026, "structure_from_learned_potential": {"lattice_angstrom": [[11.658, 0.0, 0.0], [0.0, 11.658, 0.0], [0.0, 0.0, 11.658]], "sites_fractional": [["Sn", 0.4831, 0.6941, 0.1773], ["O", 0.608, 0.6363, 0.0371], ["O", 0.1585, 0.8301, 0.7039], ["Zr", 0.0094, 0.1192, 0.9757], ["Sn", 0.3851, 0.5766, 0.7716], ["Zr", 0.2564, 0.7774, 0.5713], ["Zr", 0.2302, 0.6054, 0.9896], ["O", 0.3025, 0.9629, 0.0973], ["O", 0.6407, 0.192, 0.2722], ["O", 0.6806, 0.0358, 0.7731], ["O", 0.4688, 0.0817, 0.6532], ["O", 0.4774, 0.8855, 0.844], ["Sn", 0.0137, 0.7872, 0.0086], ["O", 0.6844, 0.3664, 0.7595], ["Sn", 0.2711, 0.3501, 0.9269], ["O", 0.1195, 0.1496, 0.1238], ["O", 0.4933, 0.0218, 0.3838], ["O", 0.6759, 0.887, 0.9748], ["O", 0.8673, 0.9248, 0.6853], ["O", 0.0409, 0.3885, 0.2537], ["Zr", 0.0112, 0.4912, 0.1128], ["O", 0.4548, 0.2829, 0.2512], ["O", 0.0266, 0.5359, 0.4557], ["O", 0.7755, 0.4201, 0.5613], ["O", 0.9257, 0.2405, 0.0898], ["O", 0.8326, 0.9886, 0.4565], ["Sn", 0.3753, 0.4336, 0.1975], ["O", 0.5408, 0.6447, 0.7807], ["Sn", 0.1978, 0.1245, 0.781], ["O", 0.5286, 0.5268, 0.2237], ["Sn", 0.7877, 0.2995, 0.0042], ["O", 0.0539, 0.9541, 0.0417], ["O", 0.0743, 0.0256, 0.5099], ["O", 0.6613, 0.1303, 0.4898], ["Sn", 0.9929, 0.8038, 0.683], ["Sn", 0.012, 0.2143, 0.2479], ["O", 0.7828, 0.5905, 0.2429], ["Sn", 0.8883, 0.5494, 0.5692], ["Sn", 0.1391, 0.4024, 0.4002], ["O", 0.3157, 0.7066, 0.8667], ["O", 0.4938, 0.1721, 0.9317], ["O", 0.3576, 0.2031, 0.4627], ["O", 0.0464, 0.6162, 0.9873], ["Sn", 0.6319, 0.7301, 0.6374], ["O", 0.6224, 0.7917, 0.2227], ["O", 0.3974, 0.7995, 0.2803], ["Sn", 0.4135, 0.9601, 0.2381], ["Sn", 0.1486, 0.9851, 0.1834], ["O", 0.2075, 0.3982, 0.5645], ["O", 0.0492, 0.0564, 0.8205], ["O", 0.2683, 0.0416, 0.2998], ["Sn", 0.5259, 0.2183, 0.0972], ["Sn", 0.7681, 0.1086, 0.3497], ["O", 0.8385, 0.4601, 0.0549], ["Sn", 0.7978, 0.9181, 0.8468], ["O", 0.0424, 0.7955, 0.5136], ["O", 0.8562, 0.1663, 0.6295], ["Sn", 0.5762, 0.7553, 0.9145], ["O", 0.1092, 0.8518, 0.2921], ["O", 0.1729, 0.4419, 0.0545], ["O", 0.3756, 0.3186, 0.0638], ["O", 0.1292, 0.2316, 0.384], ["Sn", 0.3537, 0.296, 0.6125], ["Sn", 0.5215, 0.2033, 0.3973], ["O", 0.8648, 0.783, 0.0854], ["O", 0.3361, 0.5947, 0.1335], ["O", 0.0072, 0.6285, 0.6792], ["O", 0.1888, 0.7794, 0.019], ["O", 0.4389, 0.4368, 0.6853], ["Sn", 0.2181, 0.0942, 0.4623], ["Sn", 0.6834, 0.5161, 0.1308], ["O", 0.6387, 0.896, 0.5728], ["O", 0.3253, 0.2604, 0.7832], ["O", 0.1474, 0.2313, 0.9113], ["O", 0.2189, 0.1709, 0.6208], ["O", 0.3724, 0.4969, 0.924], ["Sn", 0.9866, 0.9291, 0.406], ["O", 0.519, 0.3228, 0.5256], ["Sn", 0.7524, 0.0345, 0.6074], ["Sn", 0.1275, 0.5051, 0.6775], ["O", 0.2664, 0.6128, 0.6533], ["Sn", 0.7051, 0.0033, 0.0899], ["O", 0.5296, 0.0391, 0.1356], ["Sn", 0.8382, 0.31, 0.7057], ["O", 0.9413, 0.8108, 0.8542], ["O", 0.8489, 0.027, 0.972], ["O", 0.7008, 0.7811, 0.7914], ["O", 0.9055, 0.775, 0.3523], ["Sn", 0.7869, 0.7627, 0.2333], ["O", 0.2218, 0.6845, 0.4359], ["O", 0.6896, 0.1652, 0.0475], ["Sn", 0.4734, 0.9482, 0.5422], ["O", 0.7741, 0.9702, 0.2373], ["O", 0.8072, 0.6953, 0.5981], ["O", 0.8735, 0.2361, 0.3405], ["O", 0.973, 0.4155, 0.6613], ["O", 0.3024, 0.9462, 0.5183], ["O", 0.2831, 0.4526, 0.3344], ["O", 0.0008, 0.0406, 0.2723], ["Sn", 0.3225, 0.8703, 0.9441], ["O", 0.4518, 0.7905, 0.0359], ["O", 0.633, 0.3667, 0.0622], ["Sn", 0.5032, 0.0537, 0.817], ["O", 0.5924, 0.5886, 0.5548], ["O", 0.3119, 0.0169, 0.8488], ["O", 0.1851, 0.4806, 0.8318], ["Sn", 0.6071, 0.4355, 0.6219], ["O", 0.4429, 0.787, 0.5983], ["O", 0.0533, 0.6166, 0.213], ["Sn", 0.0715, 0.6929, 0.3619], ["O", 0.8823, 0.2643, 0.8687]]}, "structure_after_r2scan": {"lattice_angstrom": [[11.499, 0.052, 0.286], [0.052, 11.698, -0.057], [0.286, -0.057, 11.707]], "sites_fractional": [["Sn", 0.4868, 0.6914, 0.1833], ["O", 0.6167, 0.635, 0.0378], ["O", 0.1689, 0.8391, 0.7018], ["Zr", 0.0099, 0.1169, 0.9755], ["Sn", 0.3699, 0.5756, 0.777], ["Zr", 0.2643, 0.7782, 0.5639], ["Zr", 0.2306, 0.6081, 0.0174], ["O", 0.3074, 0.9654, 0.097], ["O", 0.6532, 0.1872, 0.2709], ["O", 0.6762, 0.0326, 0.7763], ["O", 0.4638, 0.0785, 0.6565], ["O", 0.4774, 0.8818, 0.8518], ["Sn", 0.0154, 0.7928, 0.0047], ["O", 0.6747, 0.3662, 0.754], ["Sn", 0.268, 0.352, 0.9278], ["O", 0.119, 0.1522, 0.1234], ["O", 0.4965, 0.0219, 0.3788], ["O", 0.6733, 0.8828, 0.9803], ["O", 0.8694, 0.9257, 0.6853], ["O", 0.0349, 0.3912, 0.2526], ["Zr", 0.998, 0.5032, 0.1209], ["O", 0.4608, 0.2772, 0.2479], ["O", 0.0263, 0.5398, 0.4514], ["O", 0.778, 0.4228, 0.5581], ["O", 0.9101, 0.2231, 0.0951], ["O", 0.8327, 0.9824, 0.4573], ["Sn", 0.3877, 0.43, 0.2028], ["O", 0.5286, 0.6476, 0.7814], ["Sn", 0.2027, 0.1244, 0.7808], ["O", 0.5393, 0.5247, 0.2284], ["Sn", 0.7858, 0.2919, 0.0029], ["O", 0.0581, 0.9581, 0.039], ["O", 0.0704, 0.0296, 0.5113], ["O", 0.6565, 0.1223, 0.4918], ["Sn", 0.0042, 0.8141, 0.6842], ["Sn", 0.0095, 0.2172, 0.2487], ["O", 0.8179, 0.5868, 0.2136], ["Sn", 0.8866, 0.5547, 0.5707], ["Sn", 0.1343, 0.4026, 0.3978], ["O", 0.2985, 0.7051, 0.8766], ["O", 0.4744, 0.1687, 0.9314], ["O", 0.3598, 0.2041, 0.463], ["O", 0.0425, 0.6223, 0.9921], ["Sn", 0.6237, 0.73, 0.6364], ["O", 0.6284, 0.7656, 0.2458], ["O", 0.398, 0.8033, 0.282], ["Sn", 0.4109, 0.9626, 0.2401], ["Sn", 0.1486, 0.9892, 0.1812], ["O", 0.2041, 0.4021, 0.5595], ["O", 0.0507, 0.0559, 0.8181], ["O", 0.2649, 0.0485, 0.2979], ["Sn", 0.5178, 0.2147, 0.0874], ["Sn", 0.7731, 0.1017, 0.3513], ["O", 0.8417, 0.4505, 0.0436], ["Sn", 0.7934, 0.9148, 0.8461], ["O", 0.0525, 0.7987, 0.5126], ["O", 0.8512, 0.1681, 0.6254], ["Sn", 0.5768, 0.7496, 0.9161], ["O", 0.1186, 0.8565, 0.2919], ["O", 0.1586, 0.4461, 0.0475], ["O", 0.3692, 0.3214, 0.0671], ["O", 0.1264, 0.2336, 0.3823], ["Sn", 0.3484, 0.3019, 0.6105], ["Sn", 0.5269, 0.2023, 0.3939], ["O", 0.866, 0.7987, 0.0885], ["O", 0.3427, 0.5901, 0.149], ["O", 0.0046, 0.6375, 0.676], ["O", 0.1871, 0.7828, 0.0415], ["O", 0.4319, 0.4392, 0.6845], ["Sn", 0.217, 0.0988, 0.4638], ["Sn", 0.6915, 0.5145, 0.1261], ["O", 0.6395, 0.8967, 0.5773], ["O", 0.3286, 0.2582, 0.7809], ["O", 0.1456, 0.2317, 0.9129], ["O", 0.2115, 0.1778, 0.6221], ["O", 0.3663, 0.5002, 0.9324], ["Sn", 0.9923, 0.9285, 0.4081], ["O", 0.5206, 0.3251, 0.5198], ["Sn", 0.7514, 0.0339, 0.6096], ["Sn", 0.1252, 0.5115, 0.6749], ["O", 0.2647, 0.6203, 0.652], ["Sn", 0.7087, 0.0043, 0.0902], ["O", 0.5295, 0.0394, 0.1361], ["Sn", 0.8347, 0.3123, 0.7029], ["O", 0.9439, 0.8128, 0.8537], ["O", 0.8495, 0.0226, 0.9683], ["O", 0.7009, 0.776, 0.7895], ["O", 0.9145, 0.7712, 0.3527], ["Sn", 0.7963, 0.7615, 0.2378], ["O", 0.234, 0.6814, 0.4302], ["O", 0.6799, 0.1588, 0.029], ["Sn", 0.4777, 0.9536, 0.5383], ["O", 0.7662, 0.9633, 0.2383], ["O", 0.7973, 0.6959, 0.5861], ["O", 0.8726, 0.2348, 0.3519], ["O", 0.968, 0.4247, 0.6664], ["O", 0.3049, 0.9499, 0.5132], ["O", 0.2851, 0.4465, 0.3363], ["O", 0.9955, 0.0408, 0.2745], ["Sn", 0.321, 0.8663, 0.9498], ["O", 0.4474, 0.7778, 0.0394], ["O", 0.6314, 0.3645, 0.0647], ["Sn", 0.496, 0.0492, 0.8174], ["O", 0.5862, 0.5885, 0.5537], ["O", 0.3076, 0.0114, 0.851], ["O", 0.1985, 0.474, 0.8152], ["Sn", 0.6037, 0.4365, 0.6177], ["O", 0.4458, 0.7907, 0.5921], ["O", 0.0803, 0.619, 0.2094], ["Sn", 0.0855, 0.6955, 0.3587], ["O", 0.8791, 0.2634, 0.8615]]}, "run_times": ["r²SCAN and HSE06 on the channel's crystal in our DFT code (8 atoms): 41 s on 16 vCPUs (AMD EPYC).", "melt, quench and vibrations of the glass with PET-MAD, 6 runs (111 atoms): 1,731 to 2,697 s each on 4 vCPUs (AMD EPYC).", "r²SCAN relaxation of the glass in our DFT code, 6 runs (111 atoms): 116 to 517 s each on 16 vCPUs (AMD EPYC, Intel Xeon).", "levels of the glass in our DFT code, once with HSE06 and twice with dielectric-dependent PBE0, 6 runs (111 atoms): 345 to 764 s each on 16 vCPUs (AMD EPYC, Intel Xeon).", "melt and quench of the insulator on the channel with PET-MAD, 10 runs (238 atoms): 561 to 1,138 s each on 16 vCPUs (AMD EPYC, Intel Xeon).", "r²SCAN relaxation of the stack in our DFT code, 10 runs (238 atoms): 282 to 430 s each on 16 vCPUs (AMD EPYC, Intel Xeon)."]}